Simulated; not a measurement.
{"formula": "NiMnV2O7", "space_group": "C2", "property": "electronic permittivity and Born charges", "method": {"name": "HSE06 perturbation theory, with the ions held, on the structure from r²SCAN+U (U = 2.4 eV on Ni, 1.7 eV on Mn and 1 eV on V), in its magnetic order", "program": "dft", "known_error": "In our tests of HSE06 on 15 magnetic insulators, beside four in which it gave no value or didn't finish, the electronic permittivity was typically 6% from the measured one, and no crystal's mean error was much over 10%, except in two compounds of Eu, whose values were 20 and 51% too high."}, "notes": ["The indices and the reflectance, at normal incidence, hold well below the gap and above the vibrations, and the polarisability is by Clausius and Mossotti's relation. A single permittivity is a mean over directions, and the single index and the reflectance follow from the mean electronic permittivity. The principal indices are listed lowest first, and the birefringence is their spread.", "Tensors have x along a and y in the plane of a and b, and a Born tensor is that of the atom at its site's listed position, with a row for each direction of the field. An element's sites are numbered in the structure's order.", "The structure's stability wasn't tested in HSE06.", "The remaining notes are on the crystal's structure and ground state.", "In our tests on oxides, the gap in r²SCAN with a U missed measured ones by 0.5 eV on average, and was about as often too wide as too narrow.", "r²SCAN+U can choose the wrong magnetic order, or give one to a crystal that really has none."], "structure": {"cell": {"a": 6.437, "b": 8.61, "c": 4.966, "beta": 102.45}, "sites": [["Ni", "2a", 0, 0, 0], ["Mn", "2a", 0, 0.371, 0], ["V", "4c", 0.2407, 0.6738, 0.399], ["O", "2b", 0, 0.6416, 0.5], ["O", "4c", 0.0843, 0.1835, 0.2786], ["O", "4c", 0.2084, 0.8427, 0.2259], ["O", "4c", 0.2543, 0.0146, 0.8092]], "relaxed_in": "r²SCAN+U (U = 2.4 eV on Ni, 1.7 eV on Mn and 1 eV on V)", "starting_structure": "a calculated one from the Open Quantum Materials Database"}, "values": {"electronic_permittivity": 4.85, "refractive_index": 2.2, "principal_refractive_indices": [2.173, 2.2, 2.232], "birefringence": 0.06, "reflectance_below_the_gap": 0.141, "electronic_polarisability_Å3_per_formula_unit": 18.0, "electronic_permittivity_tensor": [[4.85, 0, -0.03], [0, 4.72, 0], [-0.03, 0, 4.98]], "born_charges_e": [{"site": "Ni", "mean": 2.64, "tensor": [[2.38, 0, -0.1], [0, 2.6, 0], [-0.25, 0, 2.95]]}, {"site": "Mn", "mean": 2.66, "tensor": [[2.33, 0, 0.13], [0, 2.79, 0], [0.07, 0, 2.86]]}, {"site": "V", "mean": 5.21, "tensor": [[6.54, 0.58, -0.33], [-0.05, 4.41, 0.1], [-0.36, 0, 4.68]]}, {"site": "O1", "mean": -2.97, "tensor": [[-6.97, 0, 1.89], [0, -0.68, 0], [2.13, 0, -1.25]]}, {"site": "O2", "mean": -2.3, "tensor": [[-2.45, 0.06, -1.28], [0, -1.17, 0.14], [-0.94, 0, -3.29]]}, {"site": "O3", "mean": -1.98, "tensor": [[-1.3, -0.08, 0.2], [0.15, -2.98, 1.5], [0.01, 1.56, -1.64]]}, {"site": "O4", "mean": -2.1, "tensor": [[-1.66, -0.2, 0.45], [-0.26, -2.62, 1.48], [0.31, 1.57, -2.02]]}]}, "ground_state": {"method": "r²SCAN+U", "program": "dft", "energy_above_hull_meV_per_atom": 24, "magnetic_order": "antiferromagnetic"}, "run_times": {"this_property": ["HSE06 single point (22 atoms, 18 k-points, spin-polarised): 36 s on 16 vCPUs (Intel Xeon).", "HSE06 DFPT permittivity and Born charges with their ground state (22 atoms, 18 k-points, further k-points of its own for the field's response, spin-polarised): 6.5 min on 32 vCPUs (Intel Xeon).", "Together these used 3.6 vCPU-hours."]}}